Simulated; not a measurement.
{"title": "Rh dissolved in β-Ta", "series": ["Guests in β-Ta, between the sites", "Guests in β-Ta, on the host's site", "Rh in elemental metals, between the sites", "Rh in elemental metals, on the host's site"], "method": "Plane-wave PAW DFT in our DFT code, in a neutral periodic cell of the ideal crystal, of fixed size, at 0 K, with no zero-point energy or spin–orbit coupling. The learned potential PET-OMat-S 1.0 proposed starting structures, and gives none of the values. r²SCAN relaxed them with quicker settings: a 2×2×2 k-mesh, a smearing of 0.2 eV, coarser grids, larger cores for a host's late metals, and plane waves that fade out around 390 eV. r²SCAN's energies are single points at those structures, on a 5×5×5 mesh (interpolated from a coarser one) with that cutoff at 450 eV and a search for lower electronic and magnetic states, and are extrapolated from a smearing of 0.1 eV to none. PBEsol, RPBE and optB86b-vdW gave single points on the coarse mesh, with spin only where r²SCAN has moments and with those structures stretched to each one's own lattice, and take r²SCAN's correction for the mesh. Tantalum has 13 valence electrons.", "definitions": "A solution energy is that of putting one guest atom in the crystal, and is positive where that costs energy. The guest comes from face-centred cubic Rh. A removed host atom joins the host. A relaxation volume is by how much the defect would swell the crystal at a fixed shape (which the bulk modulus also assumes), from the cell's pressure. The strain energy is roughly what that swelling would take off the solution energy, and hasn't been taken off. A route's highest saddle includes the making of any vacancy, and so is its activation energy in equilibrium, along its easiest direction. Routes and sites that aren't listed aren't compared, and may be lower.", "known_errors": "These solution energies haven't been checked against measurements. Fast diffusers' activation energies in Ti and Zr were on average 24% off the measured ones. That misses our mark for the values. In tests, a final mesh 1.6 times as dense moved 9 solution energies by 0.03 eV on average (0.9% of their size, and 0.06 eV at most). Cells of twice the size moved 15 solution energies by 0.05 eV on average (1.4% of their size, and 0.19 eV at most). VASP in our DFT code's place moved 9 solution energies by 0.01 eV on average (0.3% of their size, and 0.03 eV at most).", "host": {"name": "β-Ta", "structure": "σ type (the β phase)", "space_group": "P4_2/mnm (136)", "r²SCAN lattice constants, Å": [10.209, 10.209, 5.304], "r²SCAN bulk modulus, GPa": 203, "supercell": "120 sites, at least 14.44 Å from their images"}, "sites": {"on the Ta site": {"solution energy, eV": {"r²SCAN": -1.41, "PBEsol": -1.38, "RPBE": -1.31, "optB86b-vdW": -1.36}, "agreement": "r²SCAN, PBEsol, RPBE and optB86b-vdW put it from -1.41 to -1.31 eV, a spread of 7% of r²SCAN's value.", "in r²SCAN": {"guest's nearest atoms' distances, Å": {"Ta": [2.63, 2.71, 2.83, 2.83, 2.86, 2.88, 2.94, 2.94, 2.95, 2.95, 3.12, 3.12]}, "guest's Bader charge, e": -1.72, "guest's Bader volume, Å³": 20.6, "guest's moment, μB": 0.0, "relaxation volume, Å³": -6.0, "those distances in the perfect crystal, Å": {"Ta": [2.75, 2.79, 2.86, 2.89, 2.9, 2.9, 2.95, 2.95, 2.98, 2.98, 3.12, 3.12]}, "guest's distance from the site, Å": 0.06, "largest move of a host atom, Å": 0.1, "strain energy of the fixed cell, eV": 0.01, "atoms around the guest (x y z from it, Å)": "Ta 0.68 -2.55 0.00; Ta -1.94 -1.89 0.00; Ta 0.32 1.15 -2.56; Ta 0.32 1.15 2.56; Ta -0.61 2.79 0.00; Ta 1.96 2.10 0.00; Ta -2.55 0.67 -1.31; Ta -2.55 0.67 1.31; Ta 2.54 -0.71 -1.32; Ta 2.54 -0.71 1.32; Ta -0.39 -1.54 2.68; Ta -0.39 -1.54 -2.68", "each Wyckoff site's energy over the lowest, with the quicker settings, eV": [["2a", 0.14], ["4f", 1.3], ["8i", 0.69], ["8i", 0.0], ["8j", 0.9]]}}, "added, as an interstitial": {"solution energy, eV": {"r²SCAN": 1.7, "PBEsol": 1.78, "RPBE": 1.68, "optB86b-vdW": 1.71}, "agreement": "r²SCAN, PBEsol, RPBE and optB86b-vdW put it from 1.68 to 1.78 eV, a spread of 6% of r²SCAN's value.", "in r²SCAN": {"form": "The guest lies off the sites, 1.76 Å from the nearest.", "guest's nearest atoms' distances, Å": {"Ta": [2.33, 2.41, 2.41, 2.57, 2.58]}, "guest's Bader charge, e": -1.75, "guest's Bader volume, Å³": 19.4, "guest's moment, μB": 0.0, "relaxation volume, Å³": 18.3, "atoms around the guest (x y z from it, Å)": "Ta 1.65 -1.64 0.00; Ta -1.29 1.31 1.56; Ta -1.29 1.31 -1.56; Ta -1.40 -2.16 0.00; Ta 2.16 1.41 0.00; Ta -0.35 -1.59 2.61; Ta -0.35 -1.59 -2.61; Ta 1.60 0.36 2.61; Ta 1.60 0.36 -2.61; Ta -3.46 0.12 0.00; Ta -0.11 3.47 0.00", "strain energy of the fixed cell, eV": 0.1}}}, "compared": {"lowest of these sites": {"r²SCAN": "Ta site", "PBEsol": "Ta site", "RPBE": "Ta site", "optB86b-vdW": "Ta site"}, "each route's highest saddle over the guest on its lowest site, eV": {"as an interstitial": {"r²SCAN": 4.45, "PBEsol": 4.45, "RPBE": 4.2, "optB86b-vdW": 4.32}}}, "run_times": ["r²SCAN relaxation of the perfect supercell, in our DFT code (120 atoms): 214 s on 16 vCPUs (AMD EPYC).", "r²SCAN single points at the full cutoff, on the fine mesh with a search for lower electronic states, and on the coarse mesh, in our DFT code (120 atoms): 1,021 s on 16 vCPUs (AMD EPYC).", "single points in PBEsol, RPBE, optB86b-vdW, in our DFT code (120 atoms): 202 s on 8 vCPUs (AMD EPYC).", "relaxations of a reference crystal or molecule in each functional, in our DFT code, 6 runs (1 to 30 atoms): 5 to 105 s each on 8 vCPUs (AMD EPYC).", "a search for single sites' forms with the learned potential PET-OMat-S 1.0, which only proposes structures (120 atoms): 196 s on 4 vCPUs (AMD EPYC).", "r²SCAN relaxations of one site, in our DFT code (120 atoms): 2,596 s on 8 vCPUs (AMD EPYC 9755).", "r²SCAN single points at the full cutoff, on the fine mesh with a search for lower electronic states, and on the coarse mesh, in our DFT code, 5 runs (120 to 121 atoms): 45 to 52 s each on one H100.", "single points in PBEsol, RPBE, optB86b-vdW, in our DFT code, 2 runs (120 to 121 atoms): 12 to 26 s each on one H100.", "a search for forms and paths with the learned potential PET-OMat-S 1.0, which only proposes structures (121 atoms): 1,302 s on 8 vCPUs (Intel Xeon).", "a stretch of the search for the lowest path, which is many r²SCAN relaxations and elastic bands, in our DFT code (121 atoms): 1,278 s on one H100."]}